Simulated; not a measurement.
{"subject": "A step of wet etching: the Si–Si bond of Si(OH)₃–SiH₂BH₃⁻, attacked in water by peracetic acid, as an oxidant, with 3 further water molecules", "context": "The cluster is a free molecule that stands for one site of boron-doped silicon, with no lattice to hold it. The etchant is met in mixtures of HF, H₂O₂ and acetic acid. Clusters and etchants are crossed systematically, so this needn't be a workable etch, and one step's rate isn't a film's etch rate.", "cluster_smiles": "[BH3-][SiH2:2][Si:1](O)(O)O", "etchant_smiles": "[OH:3][O:4]C(C)=O", "numbered_atoms": "1 is the centre, 2 leaves it, and 3 or an atom like it attacks, and parts from 4. Protons on N, O, S and halogens are free to move, so the names are of the starting forms.", "total_charge": -1, "method": {"search": "A learned potential (OrbMol-v2), with a correction for the solvent that we fitted to DFT, searched at random for the complexes, intermediates and saddles, with protons passing directly or by way of the other molecules. It kept only paths on which the named etchant breaks the named bond, though a water may bind the centre too, and which leave the cluster's other bonds whole. So an attack by another of the molecules, on another bond or on a capping group may be faster. Most of that search ran on a quicker network that we taught to copy the potential, which then refined the lowest. A further search sought only a 1,2-shift, in which the oxidant's O binds one end of the bond, and the other end moves on to it as the oxidant splits. All structures are closed shells, so no path by way of radicals, or of the solid's own electrons and holes, was searched.", "structures_and_vibrations": "B3LYP-D4 in PySCF, in a C-PCM continuum of water with SMD's radii (but at least 2 Å for metals), then converged the lowest candidates, followed each saddle downhill to both its ends by relaxations in short steps, and gave the vibrations, by differences of its forces. Its basis is def2-SVP on H to F, and def2-TZVP on heavier atoms without the main groups' f functions, with diffuse functions on N, chalcogens and halogens. Every structure, vibration and energy here is from DFT or beyond. ", "energies": "Final energies are single points by PySCF, in the def2-TZVPD basis with density fitting, in SMD's continuum of water at 25 °C, with SMD18's radii for Br and I and at least 2 Å for each metal. Elements past Kr have def2's scalar-relativistic core potentials, and there is no other relativity, no spin–orbit coupling and no counterpoise correction. The second continuum is C-PCM, with 1.2 times the van der Waals radii (1.32 Å for H, and at least 2.4 Å for metals) and no surface tensions. The values in a vacuum are on the same structures. There most ions with two or more negative charges don't bind their last electrons, which only the basis holds in. CCSD(T) is a composite estimate of its basis limit in a vacuum, with ωB97M-V's solvation energy added: Hartree–Fock in quadruple zeta, MP2's correlation extrapolated from triple and quadruple zeta (both by PySCF), and Psi4's DLPNO-CCSD(T) less its local MP2 in triple zeta, with its normal cut-offs, but for a tight one on pairs and looser ones on triples. The bases are jun-cc-pV(n+d)Z for H, B to F and Al to Cl, cc-pwCVnZ for the d block, and aug-cc-pwCVnZ less its highest diffuse shell for the heavier p block, with core potentials from Cu on. The d block's outer cores and the heavier p block's d shells are correlated, and other cores are frozen. On 14 small reactions of ours, the local approximation was 0.014 eV (0.6% of their mean size) from canonical CCSD(T) on average, and at most 0.04 eV (3%), and bound every complex a little too weakly.", "charges_and_bond_orders": "Charges, Wiberg's bond orders (both in intrinsic atomic orbitals) and frontier levels are ωB97M-V's in SMD. Atoms are numbered by their lines in that point's own structure, and angles are in degrees.", "free_energies": "A free energy adds to each method's energy the zero-point and thermal terms of a rigid rotor and harmonic oscillator, with Grimme's free-rotor entropy for soft modes, at 1 mol/L. Each state is the lowest arrangement that was found for it, with no symmetry number or entropy of conformers, so values are for one bond. Changes of conformer and of hydrogen bonds, the moves of protons away from an intermediate's centre or within the reactants' and products' complexes, and a metal's uptake of water are all taken to be fast.", "barriers_and_rates": "The barrier is the largest rise in free energy along the path, from the separate reactants, their complex, or any intermediate that is reached before that rise's top. B3LYP-D4, with estimated thermal terms, judges which minima off the path are so reached. But where such a minimum seemed deep enough to raise the barrier, and its way in lay within about 30 kJ/mol of that top, ωB97M-V at 25 °C settles it for all methods. Every method's barrier is along the path that is lowest by ωB97M-V, which needn't be its own lowest. Rates are Eyring's, with no tunnelling or recrossing. The continuum is that of pure water at 25 °C at every temperature, which is a rough stand-in for a hot or concentrated bath, and its own entropy is counted in the energy. Bringing molecules together costs a gas's entropy here, so a barrier from the separate reactants probably grows too fast with temperature, by roughly 15 kJ/mol in 100 K, and these rates give no reliable activation energy."}, "known_errors": "These calculations missed their check against measurements, in every method. On 31 measured rates of molecules in water, ωB97M-V's barriers are 13 kJ/mol (17%) off on average, which is over a hundredfold in rate. It orders 49 of 53 clearly different pairs of molecules' rates rightly, but its differences are about as far off as the measured ones are large. Against 19 etch rates of Si, Ge and their compounds, each taken as one site's barrier, it's 27 kJ/mol (30%) off, and orders only 16 of 21 clear pairs rightly, so it doesn't predict selectivities. Its 22 activation energies are 30 kJ/mol (51%) too low on average. No molecule tested an oxidation, fluoride's attack on Si, or any bond of Si or Ge but Si–O, and nothing tested HfO₂, ZrO₂, a low-k film or any III–V compound but AlN. For Si–Si and Si–H bonds, ωB97M-V's barriers are 4 kJ/mol (5%) off on average against five etch rates of silicon, in baths with no oxidant. In our oxidations by peroxides, ωB97M-V is on average 14 kJ/mol (about 12% of the barrier) above CCSD(T) at 100 highest saddles whose O–O is over 1.7 Å, by up to 49, but on average level with it at 292 shorter ones. So a barrier with a long O–O is probably too high, and its choice between two mechanisms with unlike O–O lengths is unreliable. The products' complex is the lowest oxidised form that was found, which may lie further steps beyond the last saddle. In our own tests, three new searches in place of the one, with an earlier and less thorough way of following them up, moved 102 barriers by 4 kJ/mol (6%) on average, 13 of them by over 10, and by at most 26. Converging and vibrating the structures again in a triple-zeta basis on every atom moved 21 smaller cases' barriers by 1.2 kJ/mol (1.4%) on average, and by at most 4. The forces leave out the grid's response. Adding it, on a finer grid, moved 34 structures' free energies by 0.3 kJ/mol on average (0.4% of a typical barrier), and by at most 3.", "separate_reactants": {"about": "The zero of every level is the cluster alone at 1 mol/L, and the etchant together with its waters at 1 mol/L, each in the continuum.", "cluster": {"centre": "Si3", "centre's_charge": 1.52, "centre's_neighbours": [{"atoms": "Si3–Si2", "group": "SiH₂(B), which leaves", "length_ang": 2.339, "bond_order": 0.91, "charge": 0.23}, {"atoms": "Si3–O4", "group": "OH", "length_ang": 1.67, "bond_order": 0.71, "charge": -0.93, "hydrogen_bonds_accepted": 0, "angle_from_the_leaving_atom": 111}, {"atoms": "Si3–O5", "group": "OH", "length_ang": 1.66, "bond_order": 0.73, "charge": -0.92, "hydrogen_bonds_accepted": 0, "angle_from_the_leaving_atom": 120}, {"atoms": "Si3–O6", "group": "OH", "length_ang": 1.666, "bond_order": 0.72, "charge": -0.92, "hydrogen_bonds_accepted": 0, "angle_from_the_leaving_atom": 112}], "highest_filled_eV": -8.521, "lowest_empty_eV": 0.82}, "etchant_with_its_waters": {"molecules": "C₂H₄O₃ + 3 H₂O", "highest_filled_eV": -11.032}}, "mechanism": "oxidation in several steps", "lowest_path_found": [{"point": "the reactants' complex", "molecules": "BSi₂H₈O₃⁻ + C₂H₄O₃ + 3 H₂O", "free_energy_at_25_C_kJ_per_mol": {"ωB97M-V": 14.2, "PBE0-D3(BJ)": 11.3, "r²SCAN-D4": 9.3, "LC-ωPBE-D3(BJ)": 16.3, "ωB97M-V in C-PCM": 13.3}, "energy_without_thermal_terms_by_ωB97M-V_kJ_per_mol": -51.7, "centre": "Si3", "centre's_charge": 1.48, "centre's_neighbours": [{"atoms": "Si3–Si2", "group": "SiH₂(B), which leaves", "length_ang": 2.348, "bond_order": 0.92, "charge": 0.26}, {"atoms": "Si3–O4", "group": "OH", "length_ang": 1.664, "bond_order": 0.72, "charge": -0.9, "hydrogen_bonds_accepted": 1, "angle_from_the_leaving_atom": 114}, {"atoms": "Si3–O5", "group": "OH", "length_ang": 1.667, "bond_order": 0.73, "charge": -0.92, "hydrogen_bonds_accepted": 0, "angle_from_the_leaving_atom": 117}, {"atoms": "Si3–O6", "group": "OH", "length_ang": 1.664, "bond_order": 0.73, "charge": -0.91, "hydrogen_bonds_accepted": 1, "angle_from_the_leaving_atom": 108}]}, {"point": "saddle 1", "what": "Between the two ends of its descents, Si3–O7 forms.", "unstable_mode_per_cm": "98i", "that_mode_mostly_changes": ["Si3–O7"], "free_energy_at_25_C_kJ_per_mol": {"ωB97M-V": 89.6, "PBE0-D3(BJ)": 86.4, "r²SCAN-D4": 78.0, "LC-ωPBE-D3(BJ)": 93.9, "ωB97M-V in C-PCM": 101.5}, "energy_without_thermal_terms_by_ωB97M-V_kJ_per_mol": 11.5, "centre": "Si3", "centre's_charge": 1.46, "centre's_neighbours": [{"atoms": "Si3–Si2", "group": "SiH₂(B), which leaves", "length_ang": 2.35, "bond_order": 0.9, "charge": 0.26}, {"atoms": "Si3–O4", "group": "OH", "length_ang": 1.698, "bond_order": 0.65, "charge": -0.86, "hydrogen_bonds_accepted": 1, "angle_from_the_leaving_atom": 120}, {"atoms": "Si3–O5", "group": "OH", "length_ang": 1.718, "bond_order": 0.63, "charge": -0.9, "hydrogen_bonds_accepted": 1, "angle_from_the_leaving_atom": 98}, {"atoms": "Si3–O6", "group": "OH", "length_ang": 1.674, "bond_order": 0.72, "charge": -0.91, "hydrogen_bonds_accepted": 0, "angle_from_the_leaving_atom": 123}, {"atoms": "Si3–O7", "group": "O(O)", "length_ang": 2.315, "bond_order": 0.23, "charge": -0.63, "hydrogen_bonds_accepted": 0, "angle_from_the_leaving_atom": 89}]}, {"point": "intermediate 1", "what": "an adduct", "molecules": "BSi₂C₂H₁₁O₆²⁻ + H₃O⁺ + 2 H₂O", "free_energy_at_25_C_kJ_per_mol": {"ωB97M-V": 85.5, "PBE0-D3(BJ)": 77.0, "r²SCAN-D4": 58.1, "LC-ωPBE-D3(BJ)": 92.7, "ωB97M-V in C-PCM": 93.9}, "energy_without_thermal_terms_by_ωB97M-V_kJ_per_mol": 9.7, "centre": "Si3", "centre's_charge": 1.46, "centre's_neighbours": [{"atoms": "Si3–Si2", "group": "SiH₂(B), which leaves", "length_ang": 2.379, "bond_order": 0.84, "charge": 0.27}, {"atoms": "Si3–O4", "group": "OH", "length_ang": 1.707, "bond_order": 0.66, "charge": -0.88, "hydrogen_bonds_accepted": 1, "angle_from_the_leaving_atom": 131}, {"atoms": "Si3–O5", "group": "OH", "length_ang": 1.721, "bond_order": 0.62, "charge": -0.86, "hydrogen_bonds_accepted": 1, "angle_from_the_leaving_atom": 118}, {"atoms": "Si3–O6", "group": "OH", "length_ang": 1.775, "bond_order": 0.56, "charge": -0.9, "hydrogen_bonds_accepted": 1, "angle_from_the_leaving_atom": 91}, {"atoms": "Si3–O7", "group": "O(O)", "length_ang": 1.833, "bond_order": 0.51, "charge": -0.55, "hydrogen_bonds_accepted": 0, "angle_from_the_leaving_atom": 85}]}, {"point": "saddle 2", "what": "Between the two ends of its descents, H27 moves from O12 to O4.", "unstable_mode_per_cm": "488i", "that_mode_mostly_changes": ["O12–H27", "O4–H27"], "free_energy_at_25_C_kJ_per_mol": {"ωB97M-V": 79.4, "PBE0-D3(BJ)": 75.4, "r²SCAN-D4": 66.4, "LC-ωPBE-D3(BJ)": 80.6, "ωB97M-V in C-PCM": 84.3}, "energy_without_thermal_terms_by_ωB97M-V_kJ_per_mol": 8.9, "note": "By ωB97M-V, with the thermal terms, it lies under a neighbouring minimum, and so is no barrier from that side.", "centre": "Si3", "centre's_charge": 1.46, "centre's_neighbours": [{"atoms": "Si3–Si2", "group": "SiH₂(B), which leaves", "length_ang": 2.358, "bond_order": 0.9, "charge": 0.25}, {"atoms": "Si3–O4", "group": "OH₂", "length_ang": 1.764, "bond_order": 0.55, "charge": -0.76, "hydrogen_bonds_accepted": 0, "angle_from_the_leaving_atom": 120}, {"atoms": "Si3–O5", "group": "OH", "length_ang": 1.747, "bond_order": 0.59, "charge": -0.9, "hydrogen_bonds_accepted": 1, "angle_from_the_leaving_atom": 94}, {"atoms": "Si3–O6", "group": "OH", "length_ang": 1.684, "bond_order": 0.71, "charge": -0.91, "hydrogen_bonds_accepted": 0, "angle_from_the_leaving_atom": 129}, {"atoms": "Si3–O7", "group": "O(O)", "length_ang": 1.951, "bond_order": 0.41, "charge": -0.57, "hydrogen_bonds_accepted": 0, "angle_from_the_leaving_atom": 93}], "other_changing_bonds": [{"atoms": "O4–H27", "length_ang": 1.17, "bond_order": 0.45}, {"atoms": "O12–H27", "length_ang": 1.252, "bond_order": 0.38}]}, {"point": "intermediate 2", "what": "an adduct", "molecules": "BSi₂C₂H₁₂O₆⁻ + 3 H₂O", "free_energy_at_25_C_kJ_per_mol": {"ωB97M-V": 58.8, "PBE0-D3(BJ)": 57.8, "r²SCAN-D4": 46.9, "LC-ωPBE-D3(BJ)": 66.2, "ωB97M-V in C-PCM": 55.9}, "energy_without_thermal_terms_by_ωB97M-V_kJ_per_mol": -10.6, "centre": "Si3", "centre's_charge": 1.44, "centre's_neighbours": [{"atoms": "Si3–Si2", "group": "SiH₂(B), which leaves", "length_ang": 2.36, "bond_order": 0.88, "charge": 0.28}, {"atoms": "Si3–O4", "group": "OH₂", "length_ang": 1.968, "bond_order": 0.36, "charge": -0.7, "hydrogen_bonds_accepted": 0, "angle_from_the_leaving_atom": 86}, {"atoms": "Si3–O5", "group": "OH", "length_ang": 1.682, "bond_order": 0.69, "charge": -0.88, "hydrogen_bonds_accepted": 1, "angle_from_the_leaving_atom": 126}, {"atoms": "Si3–O6", "group": "OH", "length_ang": 1.687, "bond_order": 0.68, "charge": -0.88, "hydrogen_bonds_accepted": 1, "angle_from_the_leaving_atom": 121}, {"atoms": "Si3–O7", "group": "O(O)", "length_ang": 1.806, "bond_order": 0.54, "charge": -0.54, "hydrogen_bonds_accepted": 0, "angle_from_the_leaving_atom": 90}]}, {"point": "saddle 3", "what": "Between the two ends of its descents, Si2–O7 forms, Si3–Si2 breaks, O7–O8 breaks, H21 moves from O5 to O13 and H30 moves from O13 to O14.", "unstable_mode_per_cm": "424i", "that_mode_mostly_changes": ["O7–O8", "Si2–O7"], "free_energy_at_25_C_kJ_per_mol": {"ωB97M-V": 81.6, "PBE0-D3(BJ)": 68.4, "r²SCAN-D4": 38.9, "LC-ωPBE-D3(BJ)": 98.8, "ωB97M-V in C-PCM": 80.8}, "energy_without_thermal_terms_by_ωB97M-V_kJ_per_mol": 14.5, "centre": "Si3", "centre's_charge": 1.49, "centre's_neighbours": [{"atoms": "Si3–Si2", "group": "SiH₂(B), which leaves", "length_ang": 2.403, "bond_order": 0.76, "charge": 0.31}, {"atoms": "Si3–O4", "group": "OH", "length_ang": 1.684, "bond_order": 0.68, "charge": -0.88, "hydrogen_bonds_accepted": 1, "angle_from_the_leaving_atom": 121}, {"atoms": "Si3–O5", "group": "OH₂", "length_ang": 1.913, "bond_order": 0.39, "charge": -0.7, "hydrogen_bonds_accepted": 0, "angle_from_the_leaving_atom": 86}, {"atoms": "Si3–O6", "group": "OH", "length_ang": 1.676, "bond_order": 0.7, "charge": -0.89, "hydrogen_bonds_accepted": 1, "angle_from_the_leaving_atom": 126}, {"atoms": "Si3–O7", "group": "O(O)", "length_ang": 1.742, "bond_order": 0.62, "charge": -0.55, "hydrogen_bonds_accepted": 0, "angle_from_the_leaving_atom": 82}], "other_changing_bonds": [{"atoms": "Si2–O7", "length_ang": 2.758, "bond_order": 0.11}, {"atoms": "O5–H21", "length_ang": 1.025, "bond_order": 0.65}, {"atoms": "O7–O8", "length_ang": 1.629, "bond_order": 0.76}, {"atoms": "O13–H21", "length_ang": 1.553, "bond_order": 0.18}], "other_imaginary_modes_counted_as_real_per_cm": ["9i"]}, {"point": "the products' complex", "molecules": "BSi₂H₈O₄⁻ + C₂H₄O₂ + 3 H₂O", "free_energy_at_25_C_kJ_per_mol": {"ωB97M-V": -543.1, "PBE0-D3(BJ)": -520.2, "r²SCAN-D4": -531.5, "LC-ωPBE-D3(BJ)": -533.0, "ωB97M-V in C-PCM": -541.4}, "energy_without_thermal_terms_by_ωB97M-V_kJ_per_mol": -612.2, "centre": "Si3", "centre's_charge": 1.92, "centre's_neighbours": [{"atoms": "Si3–Si2", "group": "SiH₂(B)(O), which leaves", "length_ang": 3.058, "bond_order": 0, "charge": 0.92}, {"atoms": "Si3–O4", "group": "OH", "length_ang": 1.633, "bond_order": 0.76, "charge": -0.94, "hydrogen_bonds_accepted": 0}, {"atoms": "Si3–O5", "group": "OH", "length_ang": 1.642, "bond_order": 0.74, "charge": -0.91, "hydrogen_bonds_accepted": 0}, {"atoms": "Si3–O6", "group": "OH", "length_ang": 1.631, "bond_order": 0.77, "charge": -0.94, "hydrogen_bonds_accepted": 0}, {"atoms": "Si3–O7", "group": "O(Si)", "length_ang": 1.637, "bond_order": 0.72, "charge": -1.0, "hydrogen_bonds_accepted": 1}], "imaginary_modes_counted_as_real_per_cm": ["8i"]}], "barrier": {"at_25_C_kJ_per_mol": {"ωB97M-V": 89.6, "PBE0-D3(BJ)": 86.4, "r²SCAN-D4": 78.0, "LC-ωPBE-D3(BJ)": 98.8, "ωB97M-V in C-PCM": 101.5}, "range_over_the_methods_kJ_per_mol": 23.5, "that_range_as_percent_of_ωB97M-V's_barrier": 26, "by_ωB97M-V_it_runs": "from the separate reactants to saddle 1", "its_parts_by_ωB97M-V_kJ_per_mol": {"energy_in_a_vacuum": -32.1, "the_continuum": 43.5, "zero_point_energy": 14.4, "thermal_enthalpy": -7.5, "minus_T_times_entropy": 71.2}, "the_same_rise_by_the_structures'_B3LYP-D4_kJ_per_mol": 85.7}, "rates": [{"celsius": 25, "barrier_by_ωB97M-V_kJ_per_mol": 89.6, "log10_of_the_rate_per_second_with_1_mol_per_L_of_etchant": {"ωB97M-V": -2.9, "PBE0-D3(BJ)": -2.3, "r²SCAN-D4": -0.9, "LC-ωPBE-D3(BJ)": -4.5, "ωB97M-V in C-PCM": -5.0}, "log10_of_the_dilute_rate_constant_from_the_separate_reactants_by_ωB97M-V_L_per_mol_s": -2.9}, {"celsius": 80, "barrier_by_ωB97M-V_kJ_per_mol": 102.4, "log10_of_the_rate_per_second_with_1_mol_per_L_of_etchant": {"ωB97M-V": -2.3, "PBE0-D3(BJ)": -1.8, "r²SCAN-D4": -0.6, "LC-ωPBE-D3(BJ)": -3.4, "ωB97M-V in C-PCM": -4.0}}], "another_path": {"mechanism": "oxidation in one step", "points": ["the reactants' complex", {"point": "saddle 4", "what": "Between the two ends of its descents, Si2–O7 forms, Si3–O7 forms, Si3–Si2 breaks, O7–O8 breaks and H32 moves from O7 to O14.", "unstable_mode_per_cm": "352i", "that_mode_mostly_changes": ["O7–O8", "Si2–O7", "Si3–O7"], "free_energy_at_25_C_kJ_per_mol": {"ωB97M-V": 95.4, "PBE0-D3(BJ)": 86.5, "r²SCAN-D4": 57.8, "LC-ωPBE-D3(BJ)": 108.1, "ωB97M-V in C-PCM": 102.4}, "energy_without_thermal_terms_by_ωB97M-V_kJ_per_mol": 25.5, "centre": "Si3", "centre's_charge": 1.52, "centre's_neighbours": [{"atoms": "Si3–Si2", "group": "SiH₂(B), which leaves", "length_ang": 2.397, "bond_order": 0.78, "charge": 0.23}, {"atoms": "Si3–O4", "group": "OH", "length_ang": 1.745, "bond_order": 0.58, "charge": -0.96, "hydrogen_bonds_accepted": 0, "angle_from_the_leaving_atom": 93}, {"atoms": "Si3–O5", "group": "OH", "length_ang": 1.683, "bond_order": 0.7, "charge": -0.94, "hydrogen_bonds_accepted": 0, "angle_from_the_leaving_atom": 123}, {"atoms": "Si3–O6", "group": "OH", "length_ang": 1.705, "bond_order": 0.65, "charge": -0.88, "hydrogen_bonds_accepted": 1, "angle_from_the_leaving_atom": 122}, {"atoms": "Si3–O7", "group": "O(O)", "length_ang": 1.863, "bond_order": 0.46, "charge": -0.51, "hydrogen_bonds_accepted": 1, "angle_from_the_leaving_atom": 80}], "other_changing_bonds": [{"atoms": "Si2–O7", "length_ang": 2.778, "bond_order": 0.09}, {"atoms": "O7–O8", "length_ang": 1.57, "bond_order": 0.81}, {"atoms": "O7–H32", "length_ang": 1.562, "bond_order": 0.16}, {"atoms": "O14–H32", "length_ang": 1.025, "bond_order": 0.66}]}, "the products' complex"], "barrier_at_25_C_kJ_per_mol": {"ωB97M-V": 95.4, "PBE0-D3(BJ)": 86.5, "r²SCAN-D4": 57.8, "LC-ωPBE-D3(BJ)": 108.1, "ωB97M-V in C-PCM": 102.4}}, "rival_saddles": [{"between_the_same_states_as": "saddle 4", "point": "saddle 5", "what": "Between the two ends of its descents, Si2–O7 forms, Si3–O7 forms, Si3–Si2 breaks, O7–O8 breaks, H23 moves from O7 to O12 and H28 moves from O12 to O13.", "unstable_mode_per_cm": "539i", "that_mode_mostly_changes": ["O7–O8", "Si3–O7", "Si2–O7"], "free_energy_at_25_C_kJ_per_mol": {"ωB97M-V": 97.0, "PBE0-D3(BJ)": 79.8, "r²SCAN-D4": 43.0, "LC-ωPBE-D3(BJ)": 117.5, "ωB97M-V in C-PCM": 96.6}, "energy_without_thermal_terms_by_ωB97M-V_kJ_per_mol": 32.9, "centre": "Si3", "centre's_charge": 1.52, "centre's_neighbours": [{"atoms": "Si3–Si2", "group": "SiH₂(B), which leaves", "length_ang": 2.415, "bond_order": 0.75, "charge": 0.29}, {"atoms": "Si3–O4", "group": "OH", "length_ang": 1.684, "bond_order": 0.67, "charge": -0.93, "hydrogen_bonds_accepted": 0, "angle_from_the_leaving_atom": 94}, {"atoms": "Si3–O5", "group": "OH", "length_ang": 1.665, "bond_order": 0.69, "charge": -0.91, "hydrogen_bonds_accepted": 1, "angle_from_the_leaving_atom": 120}, {"atoms": "Si3–O6", "group": "OH", "length_ang": 1.662, "bond_order": 0.73, "charge": -0.91, "hydrogen_bonds_accepted": 0, "angle_from_the_leaving_atom": 123}, {"atoms": "Si3–O7", "group": "OH(O)", "length_ang": 2.174, "bond_order": 0.26, "charge": -0.4, "hydrogen_bonds_accepted": 0, "angle_from_the_leaving_atom": 75}], "other_changing_bonds": [{"atoms": "Si2–O7", "length_ang": 2.799, "bond_order": 0.1}, {"atoms": "O7–O8", "length_ang": 1.649, "bond_order": 0.75}, {"atoms": "O7–H23", "length_ang": 1.032, "bond_order": 0.65}, {"atoms": "O12–H23", "length_ang": 1.553, "bond_order": 0.18}]}], "net_reaction": {"about": "That bond's reaction with the neutral reagent, between separate molecules in the continuum with no explicit water, each at 1 mol/L but for water, which is pure. The path's own products may differ from these, as by taking up water. Against eight measured equilibria, ωB97M-V's net reactions are 28 kJ/mol (109%) too favourable for the four in which HF replaces a borate's OH, and 6 (47%) off on average for the rest.", "smiles": "CC(=O)OO + [BH3-][SiH2][Si](O)(O)O >> CC(=O)O + [BH3-][SiH2]O[Si](O)(O)O", "free_energy_at_25_C_kJ_per_mol": {"ωB97M-V": -549.6, "PBE0-D3(BJ)": -522.7, "r²SCAN-D4": -530.3, "LC-ωPBE-D3(BJ)": -540.9, "CCSD(T)": -556.3, "ωB97M-V in C-PCM": -551.9}, "energy_without_thermal_terms_by_ωB97M-V_kJ_per_mol": -561.9}, "other_saddles_or_held_points": {"about": "These are the structures' own B3LYP-D4 energies, with no thermal terms, above the reactants' complex. None is on the paths above.", "list": [{"between": ["the products' complex", "intermediate 1"], "is_a_saddle": true, "energy_kJ_per_mol": 73.0, "changing_bonds_ang": ["Si–Si 2.42", "Si–O 2.68", "Si–O 1.77", "O–O 1.59"]}, {"between": ["the reactants' complex", "intermediate 2"], "is_a_saddle": true, "energy_kJ_per_mol": 75.1, "changing_bonds_ang": ["Si–O 2.53", "O–H 1.53", "O–H 1.03"]}]}, "starts_in_the_search": 15135, "series": ["Si(OH)₃ bound to a substituted Si, in which what changes is the group that leaves", "Si(OH)₃–SiH₂BH₃⁻ with each etchant"], "structures_ang": {"the separate cluster": ["B 0.891 0.450 2.001", "Si -0.408 1.034 0.567", "Si -0.320 -0.442 -1.246", "O -0.747 -1.983 -0.768", "O -1.241 -0.161 -2.598", "O 1.186 -0.469 -1.957", "H 0.591 -0.702 2.337", "H 0.841 1.210 2.975", "H 2.025 0.461 1.505", "H -1.867 1.064 0.937", "H -0.184 2.386 -0.051", "H -0.516 -2.241 0.138", "H -2.201 -0.127 -2.479", "H 1.950 -0.481 -1.361"], "the reactants' complex": ["B 0.894 -1.306 2.495", "Si 2.002 -1.576 0.823", "Si 1.721 -0.029 -0.921", "O 0.300 -0.213 -1.767", "O 2.810 -0.101 -2.181", "O 1.789 1.502 -0.272", "O -2.160 0.880 0.091", "O -2.729 -0.175 0.871", "C -2.427 -1.405 0.408", "C -3.116 -2.460 1.216", "O -1.707 -1.608 -0.551", "O 1.298 3.534 -1.975", "O -0.197 1.653 1.613", "O -0.711 2.015 -3.042", "H 1.163 -2.199 3.304", "H 1.185 -0.210 2.991", "H -0.302 -1.339 2.205", "H 1.803 -2.888 0.114", "H 3.492 -1.539 1.033", "H -0.462 -0.619 -1.293", "H 3.739 0.066 -1.964", "H 1.682 2.275 -0.893", "H -1.397 1.188 0.695", "H -3.601 -2.045 2.108", "H -3.871 -2.941 0.574", "H -2.373 -3.218 1.501", "H 1.981 3.660 -2.652", "H 0.550 3.082 -2.442", "H 0.063 0.889 2.170", "H 0.551 1.724 0.971", "H -0.405 1.184 -2.605", "H -1.562 2.217 -2.623"], "saddle 1": ["B 0.411 0.547 -2.179", "Si 0.670 1.917 -0.711", "Si -0.339 1.494 1.369", "O -0.944 -0.051 1.728", "O -1.865 2.221 1.062", "O 0.037 2.352 2.757", "O 1.625 0.484 2.062", "O 2.458 -0.202 1.113", "C 2.048 -1.414 0.777", "C 3.005 -2.108 -0.144", "O 1.000 -1.914 1.188", "O -2.652 -1.124 0.191", "O -3.170 1.076 -1.054", "O -0.759 -2.322 -1.051", "H 0.971 -0.506 -1.862", "H -0.797 0.348 -2.357", "H 0.917 0.975 -3.222", "H 0.085 3.262 -1.062", "H 2.101 2.262 -0.415", "H -0.223 -0.722 1.767", "H -2.497 2.210 1.798", "H -1.978 -1.656 -0.380", "H 0.921 2.152 3.103", "H 3.772 -1.425 -0.527", "H 2.440 -2.553 -0.975", "H 3.488 -2.924 0.417", "H -2.028 -0.683 0.894", "H -2.959 -0.328 -0.378", "H -2.744 1.606 -0.329", "H -2.499 1.055 -1.760", "H -0.337 -1.575 -1.534", "H -0.159 -2.452 -0.288"], "intermediate 1": ["B 4.188 -0.924 0.548", "Si 2.609 -1.957 -0.198", "Si 0.755 -0.479 -0.400", "O -0.339 -0.227 -1.686", "O 0.294 0.452 0.973", "O 1.798 0.812 -1.031", "O -0.235 -1.921 0.149", "O -1.739 -1.818 0.156", "C -2.258 -1.444 1.320", "C -3.760 -1.466 1.293", "O -1.593 -1.097 2.288", "O 0.891 3.299 -1.198", "O -2.590 1.228 -1.120", "O -0.968 2.561 0.385", "H 3.938 -0.602 1.716", "H 4.343 0.101 -0.136", "H 5.221 -1.603 0.503", "H 2.253 -3.216 0.540", "H 2.798 -2.454 -1.610", "H 0.004 0.412 -2.329", "H -0.238 -0.068 1.611", "H -0.301 2.987 -0.278", "H 2.705 0.756 -0.681", "H -4.122 -1.992 2.188", "H -4.153 -1.941 0.386", "H -4.114 -0.423 1.345", "H 1.298 2.379 -1.202", "H 0.618 3.469 -2.113", "H -3.265 0.740 -0.623", "H -1.885 0.565 -1.336", "H -1.710 2.146 -0.182", "H -0.444 1.723 0.721"], "saddle 2": ["B 0.266 0.536 -2.216", "Si 0.447 1.998 -0.821", "Si -0.244 1.496 1.377", "O -0.756 -0.144 1.778", "O -1.903 1.965 1.096", "O -0.118 2.450 2.759", "O 1.532 0.896 1.918", "O 2.277 0.207 0.901", "C 2.181 -1.125 0.949", "C 3.100 -1.782 -0.033", "O 1.431 -1.718 1.713", "O -2.364 -1.355 0.432", "O -3.188 0.783 -0.965", "O -0.594 -2.519 -1.188", "H 0.891 -0.460 -1.834", "H -0.925 0.250 -2.389", "H 0.749 0.929 -3.284", "H -0.351 3.230 -1.165", "H 1.840 2.549 -0.697", "H -0.005 -0.763 1.957", "H -2.491 1.895 1.865", "H -1.771 -1.861 -0.197", "H 0.744 2.425 3.201", "H 3.555 -1.056 -0.717", "H 2.534 -2.537 -0.595", "H 3.891 -2.298 0.535", "H -1.559 -0.715 1.146", "H -2.796 -0.651 -0.132", "H -2.492 0.724 -1.647", "H -2.762 1.315 -0.240", "H -0.969 -2.952 -1.970", "H -0.151 -1.712 -1.537"], "intermediate 2": ["B 3.787 -0.586 -1.542", "Si 2.780 -1.477 -0.026", "Si 0.648 -0.478 0.149", "O 1.610 1.236 0.044", "O -0.031 0.147 1.555", "O -0.201 -0.004 -1.229", "O -0.118 -2.108 0.278", "O -1.588 -2.170 0.144", "C -2.245 -2.157 1.312", "C -3.706 -2.430 1.112", "O -1.707 -1.956 2.388", "O -1.571 2.413 1.549", "O -0.583 2.332 -2.612", "O 0.251 3.431 -0.239", "H 3.774 0.645 -1.370", "H 3.213 -0.854 -2.602", "H 4.960 -0.972 -1.574", "H 3.368 -1.289 1.347", "H 2.611 -2.963 -0.126", "H 2.356 1.205 -0.592", "H -0.520 -0.531 2.062", "H 1.111 2.118 -0.073", "H -0.826 -0.667 -1.558", "H -3.895 -3.474 1.412", "H -4.010 -2.299 0.066", "H -4.286 -1.770 1.772", "H -1.035 1.584 1.611", "H -1.550 2.796 2.439", "H -1.527 2.379 -2.824", "H -0.465 1.462 -2.158", "H -0.136 3.219 -1.122", "H -0.466 3.217 0.408"], "saddle 3": ["B -0.719 -1.199 -4.000", "Si 0.684 -0.021 -3.123", "Si 0.207 -0.053 -0.768", "O -1.375 0.069 -0.203", "O -0.037 -1.938 -0.979", "O 1.288 -0.412 0.462", "O 0.555 1.646 -0.930", "O 0.265 2.613 0.348", "C 1.278 2.715 1.182", "C 1.015 3.715 2.279", "O 2.314 2.059 1.107", "O 0.489 -0.692 3.113", "O -1.031 -3.397 0.899", "O -2.052 -1.245 2.160", "H -0.428 -1.341 -5.191", "H -1.819 -0.656 -3.876", "H -0.737 -2.314 -3.454", "H 0.775 1.371 -3.660", "H 2.102 -0.517 -3.177", "H -1.674 0.985 -0.103", "H -0.443 -2.531 -0.248", "H 0.619 0.196 3.478", "H 1.849 0.368 0.668", "H 1.877 4.395 2.345", "H 0.942 3.161 3.229", "H 0.093 4.286 2.114", "H 0.788 -0.622 2.175", "H -1.724 -3.991 0.570", "H -0.436 -2.178 -1.846", "H -1.503 -2.706 1.440", "H -1.929 -0.735 1.326", "H -1.234 -1.028 2.665"], "the products' complex": ["B 0.439 -1.852 -3.277", "Si 1.060 -1.223 -1.491", "Si -0.702 1.254 -1.830", "O -2.148 0.551 -1.543", "O -0.514 1.402 -3.454", "O -0.623 2.783 -1.269", "O 0.503 0.369 -1.164", "O -0.447 0.214 2.139", "C 0.470 -0.511 2.543", "C 0.226 -1.813 3.243", "O 1.736 -0.212 2.364", "O -2.546 -0.859 0.712", "O -0.395 2.876 1.424", "O 2.107 1.687 0.646", "H -0.791 -1.962 -3.250", "H 0.959 -2.940 -3.550", "H 0.766 -1.010 -4.128", "H 2.538 -1.091 -1.269", "H 0.609 -2.013 -0.296", "H -2.285 0.027 -0.708", "H -0.241 0.582 -3.906", "H -0.605 2.893 -0.284", "H 1.584 1.275 -0.084", "H -0.790 -1.845 3.653", "H 0.974 -1.980 4.030", "H 0.337 -2.619 2.497", "H -2.333 -1.791 0.552", "H -1.837 -0.540 1.316", "H -0.445 1.941 1.737", "H -1.023 3.375 1.967", "H 1.553 2.436 0.932", "H 1.862 0.594 1.745"], "saddle 4": ["B 2.706 1.990 0.213", "Si 0.735 2.181 0.661", "Si -0.109 0.214 1.740", "O 0.853 0.483 3.171", "O -1.577 0.190 2.563", "O 0.599 -1.319 1.511", "O -0.940 0.042 0.082", "O -1.739 -1.263 -0.270", "C -3.034 -1.173 -0.013", "C -3.789 -2.364 -0.542", "O -3.560 -0.238 0.578", "O 2.020 1.527 -2.827", "O 1.712 -2.130 -0.789", "O 0.431 -0.343 -2.057", "H 3.391 2.167 1.224", "H 2.912 0.859 -0.235", "H 3.015 2.835 -0.644", "H -0.115 2.619 -0.500", "H 0.409 3.231 1.694", "H 0.629 1.296 3.645", "H -2.350 0.179 1.969", "H 1.167 -1.573 2.255", "H 1.043 0.419 -2.367", "H -4.345 -2.037 -1.436", "H -3.121 -3.190 -0.817", "H -4.515 -2.690 0.215", "H 1.554 2.279 -3.227", "H 2.416 1.880 -1.998", "H 1.309 -1.890 0.092", "H 1.403 -3.029 -0.982", "H 1.013 -1.101 -1.663", "H -0.120 -0.048 -1.245"], "saddle 5": ["B -2.049 2.488 -1.568", "Si -2.270 1.274 0.042", "Si -0.193 1.422 1.266", "O -0.181 3.106 1.274", "O 1.243 1.097 0.488", "O -0.095 1.226 2.913", "O -0.657 -0.701 1.197", "O 0.012 -2.058 1.852", "C 1.271 -2.248 1.510", "C 1.815 -3.531 2.087", "O 1.928 -1.500 0.796", "O -0.731 -1.785 -1.142", "O 1.243 -0.934 -2.775", "O 1.224 1.738 -2.187", "H -3.185 2.766 -1.963", "H -1.446 1.870 -2.450", "H -1.437 3.510 -1.246", "H -2.817 -0.084 -0.253", "H -3.167 1.767 1.143", "H -0.452 3.506 0.431", "H 1.502 0.144 0.500", "H -0.132 0.315 3.235", "H -0.733 -1.069 0.237", "H 1.916 -4.249 1.257", "H 1.159 -3.955 2.856", "H 2.815 -3.332 2.498", "H -1.553 -1.624 -1.628", "H 0.000 -1.475 -1.743", "H 2.102 -1.276 -2.485", "H 1.290 0.045 -2.617", "H 0.280 1.962 -2.308", "H 1.299 1.585 -1.215"]}, "run_times": ["search by a learned potential (OrbMol-v2) plus a model of solvation, 4 runs (32 atoms): 381 to 954 s each on 32 vCPUs (AMD EPYC).", "convergence of saddles, with the descents to their ends, by B3LYP-D4 in C-PCM water, in PySCF, 7 runs (32 atoms): 831 to 1,739 s each on 16 vCPUs (AMD EPYC, Intel Xeon).", "relaxation of the lowest candidates by B3LYP-D4 in C-PCM water, in PySCF, 4 runs (32 atoms): 586 to 806 s each on 16 vCPUs (AMD EPYC, Intel Xeon).", "vibrations by B3LYP-D4 in C-PCM water, in PySCF, 9 runs (32 atoms): 743 to 1,058 s each on 32 vCPUs (AMD EPYC, Intel Xeon).", "def2-TZVPD single points in PySCF, in four functionals in SMD water, and in ωB97M-V also in C-PCM and a vacuum, 12 runs (32 atoms): 739 to 1,166 s each on 8 vCPUs (AMD EPYC, Intel Xeon).", "search by a learned potential (OrbMol-v2) plus a model of solvation, 4 runs (14 to 18 atoms): 103 to 634 s each on 16 vCPUs (AMD EPYC).", "relaxation of the lowest candidates by B3LYP-D4 in C-PCM water, in PySCF, 5 runs (8 to 18 atoms): 30 to 246 s each on 4 vCPUs (AMD EPYC, Intel Xeon).", "vibrations by B3LYP-D4 in C-PCM water, in PySCF, 3 runs (8 to 14 atoms): 50 to 598 s each on 4 vCPUs (AMD EPYC, Intel Xeon).", "vibrations by B3LYP-D4 in C-PCM water, in PySCF, 2 runs (15 to 18 atoms): 180 to 214 s each on 16 vCPUs (AMD EPYC, Intel Xeon).", "search by a learned potential (OrbMol-v2) plus a model of solvation, 2 runs (8 to 9 atoms): 22 to 279 s each on 4 vCPUs (AMD EPYC).", "def2-TZVPD single points in PySCF, in four functionals in SMD water, and in ωB97M-V also in C-PCM and a vacuum, 5 runs (8 to 18 atoms): 44 to 326 s each on 4 vCPUs (AMD EPYC)."]}